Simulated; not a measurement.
{"material": "amorphous B₁O₀.₉₁N₀.₃₉ on GaN", "family": "amorphous insulators on GaN and silicon carbide", "design": {"channel": "GaN", "host": "B", "guest": null, "share": 0.5, "nitrogen": 0.3}, "what": "one periodic stack of amorphous B₁O₀.₉₁N₀.₃₉ and GaN(0001), with two interfaces", "formula": "Ga120B63H18N147O63", "method": "Quenched from the melt with the learned potential PET-MAD, and partly relaxed in r²SCAN with the channel's inner planes held. The barriers use this stack's line-up, HSE06 edges for the channel, and dielectric-dependent PBE0 edges for the vibrating glass. The channel is two mirrored halves, whose backs are capped with hydrogen and face each other across a gap.", "check_against_measurements": {"summary": "Barriers for holes were compared with 18 photoemission values from three groups, mostly of simple oxides on GaN. A change of insulator within one group's values was 0.63 eV off, against 1.03 eV for predicting no change, but among the metal oxides alone it was hardly better than predicting no change. Barriers for electrons failed the same check (1.6 eV off, no better than no change), and oxynitrides, the interface's own dipole and the other properties are unchecked.", "properties": {"barrier for holes": {"bar": "missed, with an error in a change of 0.63 eV, where 0.5 was allowed and predicting no change gives 1.03", "least_change_taken_as_resolved": "0.65 eV"}}, "failed": {"barrier for electrons": "an error in a change of 1.63 eV, against a bar of 0.50 and 1.60 for predicting no change"}}, "known_limit": "Against 12 measured cases on GaN and SiC, ten of this method's conduction edges were within about 0.8 eV, as often high as low. MgO's was about 3 eV too low, and that of an oxide of Al and Ti 1.5 eV too high. So a change in the barrier for electrons between insulators was no better than predicting none.", "caveats": ["By our own rule, a cell is partly crystallised if its cations' strongest Bragg peak is over half a perfect crystal's. Glassy ones have 0.15 to 0.4 of it, and some lie between.", "The hybrid's gaps of these glasses can miss those of real films by about 2 eV either way. Silica's is 9.9 eV against a measured 8.9 (Afanas'ev and Stesmans, 2000), and MgO's barriers on GaN are 2.3 eV for holes and 0.1 for electrons, against a measured 1.2 and 2.8 (Supardan and colleagues, 2019)."], "quench_ps": 13.8, "partly_crystallised": false, "strongest_bragg_peak_of_the_cations": 0.14, "barriers_ev": {"electrons": 5.817, "holes": -0.866}, "r2scan_gap_at_one_k_point_ev": 0.045, "largest_force_left_ev_angstrom": 0.249, "structure_from_learned_potential": {"lattice_angstrom": [[9.567, 5.524, 0.0], [-9.567, 5.524, 0.0], [0.0, 0.0, 48.991]], "sites_fractional": [["Ga", 0.0019, 0.5035, 0.5723], ["Ga", 0.1663, 0.8311, 0.5669], ["Ga", 0.9963, 0.9995, 0.5717], ["Ga", 0.1659, 0.3292, 0.573], ["Ga", 0.3364, 0.6673, 0.5715], ["Ga", 0.3303, 0.1673, 0.5724], ["Ga", 0.4985, 0.497, 0.5747], ["Ga", 0.6645, 0.8303, 0.5698], ["Ga", 0.4938, 0.9891, 0.5742], ["Ga", 0.6674, 0.331, 0.5662], ["Ga", 0.8258, 0.6621, 0.576], ["Ga", 0.8309, 0.163, 0.5726], ["N", 0.1709, 0.6677, 0.5585], ["N", 0.3329, 0.001, 0.5601], ["N", 0.1619, 0.161, 0.5588], ["N", 0.3324, 0.4965, 0.56], ["N", 0.5, 0.8326, 0.558], ["N", 0.5005, 0.3334, 0.5602], ["N", 0.6633, 0.6609, 0.5599], ["N", 0.8339, 0.9985, 0.5578], ["N", 0.6602, 0.1598, 0.5606], ["N", 0.8322, 0.5011, 0.5599], ["N", 0.9957, 0.8289, 0.5622], ["N", 0.0, 0.3341, 0.5605], ["Ga", 0.1678, 0.6656, 0.5185], ["Ga", 0.3351, 0.0017, 0.5193], ["Ga", 0.1656, 0.1662, 0.5192], ["Ga", 0.3334, 0.4993, 0.5199], ["Ga", 0.5, 0.8333, 0.5189], ["Ga", 0.4988, 0.3343, 0.5191], ["Ga", 0.6658, 0.6652, 0.5199], ["Ga", 0.8336, 0.0001, 0.5187], ["Ga", 0.666, 0.1639, 0.5193], ["Ga", 0.8347, 0.502, 0.5192], ["Ga", 0.9977, 0.8328, 0.5195], ["Ga", 0.0005, 0.3332, 0.5201], ["N", 0.0, 0.5, 0.5066], ["N", 0.1667, 0.8333, 0.5066], ["N", 0.0, 0.0, 0.5066], ["N", 0.1667, 0.3333, 0.5066], ["N", 0.3333, 0.6667, 0.5066], ["N", 0.3333, 0.1667, 0.5066], ["N", 0.5, 0.5, 0.5066], ["N", 0.6667, 0.8333, 0.5066], ["N", 0.5, 0.0, 0.5066], ["N", 0.6667, 0.3333, 0.5066], ["N", 0.8333, 0.6667, 0.5066], ["N", 0.8333, 0.1667, 0.5066], ["Ga", 0.0, 0.5, 0.4667], ["Ga", 0.1667, 0.8333, 0.4667], ["Ga", 0.0, 0.0, 0.4667], ["Ga", 0.1667, 0.3333, 0.4667], ["Ga", 0.3333, 0.6667, 0.4667], ["Ga", 0.3333, 0.1667, 0.4667], ["Ga", 0.5, 0.5, 0.4667], ["Ga", 0.6667, 0.8333, 0.4667], ["Ga", 0.5, 0.0, 0.4667], ["Ga", 0.6667, 0.3333, 0.4667], ["Ga", 0.8333, 0.6667, 0.4667], ["Ga", 0.8333, 0.1667, 0.4667], ["N", 0.1667, 0.6667, 0.4536], ["N", 0.3333, 1.0, 0.4536], ["N", 0.1667, 0.1667, 0.4536], ["N", 0.3333, 0.5, 0.4536], ["N", 0.5, 0.8333, 0.4536], ["N", 0.5, 0.3333, 0.4536], ["N", 0.6667, 0.6667, 0.4536], ["N", 0.8333, 1.0, 0.4536], ["N", 0.6667, 0.1667, 0.4536], ["N", 0.8333, 0.5, 0.4536], ["N", 0.0, 0.8333, 0.4536], ["N", 1.0, 0.3333, 0.4536], ["Ga", 0.1667, 0.6667, 0.4137], ["Ga", 0.3333, 1.0, 0.4137], ["Ga", 0.1667, 0.1667, 0.4137], ["Ga", 0.3333, 0.5, 0.4137], ["Ga", 0.5, 0.8333, 0.4137], ["Ga", 0.5, 0.3333, 0.4137], ["Ga", 0.6667, 0.6667, 0.4137], ["Ga", 0.8333, 1.0, 0.4137], ["Ga", 0.6667, 0.1667, 0.4137], ["Ga", 0.8333, 0.5, 0.4137], ["Ga", 0.0, 0.8333, 0.4137], ["Ga", 1.0, 0.3333, 0.4137], ["N", 0.0, 0.5, 0.4006], ["N", 0.1667, 0.8333, 0.4006], ["N", 0.0, 0.0, 0.4006], ["N", 0.1667, 0.3333, 0.4006], ["N", 0.3333, 0.6667, 0.4006], ["N", 0.3333, 0.1667, 0.4006], ["N", 0.5, 0.5, 0.4006], ["N", 0.6667, 0.8333, 0.4006], ["N", 0.5, 0.0, 0.4006], ["N", 0.6667, 0.3333, 0.4006], ["N", 0.8333, 0.6667, 0.4006], ["N", 0.8333, 0.1667, 0.4006], ["Ga", 0.0, 0.5, 0.3607], ["Ga", 0.1667, 0.8333, 0.3607], ["Ga", 0.0, 0.0, 0.3607], ["Ga", 0.1667, 0.3333, 0.3607], ["Ga", 0.3333, 0.6667, 0.3607], ["Ga", 0.3333, 0.1667, 0.3607], ["Ga", 0.5, 0.5, 0.3607], ["Ga", 0.6667, 0.8333, 0.3607], ["Ga", 0.5, 0.0, 0.3607], ["Ga", 0.6667, 0.3333, 0.3607], ["Ga", 0.8333, 0.6667, 0.3607], ["Ga", 0.8333, 0.1667, 0.3607], ["N", 0.1667, 0.6667, 0.3476], ["N", 0.3333, 1.0, 0.3476], ["N", 0.1667, 0.1667, 0.3476], ["N", 0.3333, 0.5, 0.3476], ["N", 0.5, 0.8333, 0.3476], ["N", 0.5, 0.3333, 0.3476], ["N", 0.6667, 0.6667, 0.3476], ["N", 0.8333, 1.0, 0.3476], ["N", 0.6667, 0.1667, 0.3476], ["N", 0.8333, 0.5, 0.3476], ["N", 0.0, 0.8333, 0.3476], ["N", 1.0, 0.3333, 0.3476], ["H", 0.3333, 1.0, 0.3268], ["H", 0.1667, 0.1667, 0.3268], ["H", 0.3333, 0.5, 0.3268], ["H", 0.5, 0.8333, 0.3268], ["H", 0.6667, 0.6667, 0.3268], ["H", 0.6667, 0.1667, 0.3268], ["H", 0.8333, 0.5, 0.3268], ["H", 0.0, 0.8333, 0.3268], ["H", 1.0, 0.3333, 0.3268], ["Ga", 0.0021, 0.5015, 0.0073], ["Ga", 0.1637, 0.8334, 0.0005], ["Ga", 0.9994, 0.9991, 0.0001], ["Ga", 0.1734, 0.3364, 0.0043], ["Ga", 0.3297, 0.6603, 0.9995], ["Ga", 0.3384, 0.1704, 0.0069], ["Ga", 0.4989, 0.5005, 0.9989], ["Ga", 0.6747, 0.8316, 0.9996], ["Ga", 0.5052, 0.9994, 0.006], ["Ga", 0.6711, 0.3345, 0.9986], ["Ga", 0.8459, 0.6704, 0.9981], ["Ga", 0.8457, 0.1701, 0.9988], ["N", 0.1694, 0.6693, 0.0138], ["N", 0.3367, 0.9999, 0.0126], ["N", 0.1684, 0.1652, 0.0134], ["N", 0.3389, 0.5033, 0.0147], ["N", 0.5007, 0.8287, 0.011], ["N", 0.5053, 0.3351, 0.0139], ["N", 0.6724, 0.6627, 0.0117], ["N", 0.8338, 0.0026, 0.0138], ["N", 0.6737, 0.1678, 0.0114], ["N", 0.8338, 0.4984, 0.0134], ["N", 0.0025, 0.8367, 0.0144], ["N", 0.0036, 0.335, 0.0147], ["Ga", 0.1684, 0.6681, 0.054], ["Ga", 0.3323, 0.9986, 0.0545], ["Ga", 0.1648, 0.1652, 0.0542], ["Ga", 0.3355, 0.5012, 0.0539], ["Ga", 0.5006, 0.8306, 0.0533], ["Ga", 0.5024, 0.336, 0.0538], ["Ga", 0.668, 0.6658, 0.0521], ["Ga", 0.8332, 0.0001, 0.0531], ["Ga", 0.6699, 0.1692, 0.0532], ["Ga", 0.8318, 0.5007, 0.0537], ["Ga", 0.9991, 0.8332, 0.0534], ["Ga", 0.9995, 0.3322, 0.0546], ["N", 0.0, 0.5, 0.0661], ["N", 0.1667, 0.8333, 0.0661], ["N", 0.0, 0.0, 0.0661], ["N", 0.1667, 0.3333, 0.0661], ["N", 0.3333, 0.6667, 0.0661], ["N", 0.3333, 0.1667, 0.0661], ["N", 0.5, 0.5, 0.0661], ["N", 0.6667, 0.8333, 0.0661], ["N", 0.5, 0.0, 0.0661], ["N", 0.6667, 0.3333, 0.0661], ["N", 0.8333, 0.6667, 0.0661], ["N", 0.8333, 0.1667, 0.0661], ["Ga", 0.0, 0.5, 0.106], ["Ga", 0.1667, 0.8333, 0.106], ["Ga", 0.0, 0.0, 0.106], ["Ga", 0.1667, 0.3333, 0.106], ["Ga", 0.3333, 0.6667, 0.106], ["Ga", 0.3333, 0.1667, 0.106], ["Ga", 0.5, 0.5, 0.106], ["Ga", 0.6667, 0.8333, 0.106], ["Ga", 0.5, 0.0, 0.106], ["Ga", 0.6667, 0.3333, 0.106], ["Ga", 0.8333, 0.6667, 0.106], ["Ga", 0.8333, 0.1667, 0.106], ["N", 0.1667, 0.6667, 0.1191], ["N", 0.3333, 1.0, 0.1191], ["N", 0.1667, 0.1667, 0.1191], ["N", 0.3333, 0.5, 0.1191], ["N", 0.5, 0.8333, 0.1191], ["N", 0.5, 0.3333, 0.1191], ["N", 0.6667, 0.6667, 0.1191], ["N", 0.8333, 1.0, 0.1191], ["N", 0.6667, 0.1667, 0.1191], ["N", 0.8333, 0.5, 0.1191], ["N", 0.0, 0.8333, 0.1191], ["N", 1.0, 0.3333, 0.1191], ["Ga", 0.1667, 0.6667, 0.159], ["Ga", 0.3333, 1.0, 0.159], ["Ga", 0.1667, 0.1667, 0.159], ["Ga", 0.3333, 0.5, 0.159], ["Ga", 0.5, 0.8333, 0.159], ["Ga", 0.5, 0.3333, 0.159], ["Ga", 0.6667, 0.6667, 0.159], ["Ga", 0.8333, 1.0, 0.159], ["Ga", 0.6667, 0.1667, 0.159], ["Ga", 0.8333, 0.5, 0.159], ["Ga", 0.0, 0.8333, 0.159], ["Ga", 1.0, 0.3333, 0.159], ["N", 0.0, 0.5, 0.1721], ["N", 0.1667, 0.8333, 0.1721], ["N", 0.0, 0.0, 0.1721], ["N", 0.1667, 0.3333, 0.1721], ["N", 0.3333, 0.6667, 0.1721], ["N", 0.3333, 0.1667, 0.1721], ["N", 0.5, 0.5, 0.1721], ["N", 0.6667, 0.8333, 0.1721], ["N", 0.5, 0.0, 0.1721], ["N", 0.6667, 0.3333, 0.1721], ["N", 0.8333, 0.6667, 0.1721], ["N", 0.8333, 0.1667, 0.1721], ["Ga", 0.0, 0.5, 0.2121], ["Ga", 0.1667, 0.8333, 0.2121], ["Ga", 0.0, 0.0, 0.2121], ["Ga", 0.1667, 0.3333, 0.2121], ["Ga", 0.3333, 0.6667, 0.2121], ["Ga", 0.3333, 0.1667, 0.2121], ["Ga", 0.5, 0.5, 0.2121], ["Ga", 0.6667, 0.8333, 0.2121], ["Ga", 0.5, 0.0, 0.2121], ["Ga", 0.6667, 0.3333, 0.2121], ["Ga", 0.8333, 0.6667, 0.2121], ["Ga", 0.8333, 0.1667, 0.2121], ["N", 0.1667, 0.6667, 0.2251], ["N", 0.3333, 1.0, 0.2251], ["N", 0.1667, 0.1667, 0.2251], ["N", 0.3333, 0.5, 0.2251], ["N", 0.5, 0.8333, 0.2251], ["N", 0.5, 0.3333, 0.2251], ["N", 0.6667, 0.6667, 0.2251], ["N", 0.8333, 1.0, 0.2251], ["N", 0.6667, 0.1667, 0.2251], ["N", 0.8333, 0.5, 0.2251], ["N", 0.0, 0.8333, 0.2251], ["N", 1.0, 0.3333, 0.2251], ["H", 0.3333, 1.0, 0.2459], ["H", 0.1667, 0.1667, 0.2459], ["H", 0.3333, 0.5, 0.2459], ["H", 0.5, 0.8333, 0.2459], ["H", 0.6667, 0.6667, 0.2459], ["H", 0.6667, 0.1667, 0.2459], ["H", 0.8333, 0.5, 0.2459], ["H", 0.0, 0.8333, 0.2459], ["H", 1.0, 0.3333, 0.2459], ["B", 0.1228, 0.7031, 0.9045], ["B", 0.3489, 0.0031, 0.8016], ["O", 0.1698, 0.2964, 0.6095], ["O", 0.2367, 0.9992, 0.8147], ["N", 0.8655, 0.9279, 0.9229], ["O", 0.9939, 0.1289, 0.8504], ["N", 0.6117, 0.0686, 0.7808], ["B", 0.3104, 0.3108, 0.8079], ["O", 0.1452, 0.1223, 0.6406], ["B", 0.9691, 0.3711, 0.665], ["B", 0.6505, 0.8799, 0.7087], ["O", 0.3378, 0.6532, 0.8046], ["B", 0.8013, 0.6442, 0.8164], ["O", 0.0457, 0.7254, 0.9231], ["O", 0.9404, 0.9826, 0.613], ["B", 0.547, 0.0397, 0.8681], ["B", 0.61, 0.6933, 0.8286], ["N", 0.5578, 0.3274, 0.708], ["O", 0.7196, 0.7411, 0.8877], ["B", 0.1263, 0.5102, 0.7426], ["B", 0.8692, 0.2319, 0.6257], ["B", 0.4844, 0.4536, 0.6405], ["O", 0.3717, 0.464, 0.9156], ["O", 0.7137, 0.2368, 0.6973], ["O", 0.0624, 0.1797, 0.9297], ["B", 0.8752, 0.5389, 0.6666], ["B", 0.5585, 0.4799, 0.8132], ["O", 0.1328, 0.052, 0.719], ["O", 0.0264, 0.5857, 0.6066], ["O", 0.1537, 0.0473, 0.8539], ["N", 0.1597, 0.2464, 0.8119], ["B", 0.2415, 0.7967, 0.8632], ["B", 0.2736, 0.1626, 0.7169], ["B", 0.0259, 0.1706, 0.8238], ["N", 0.3308, 0.7679, 0.8467], ["B", 0.4731, 0.808, 0.853], ["O", 0.3928, 0.6138, 0.7591], ["O", 0.9866, 0.6396, 0.7716], ["B", 0.498, 0.6295, 0.7039], ["O", 0.4871, 0.5079, 0.7092], ["B", 0.0237, 0.0295, 0.8597], ["O", 0.5922, 0.236, 0.7512], ["B", 0.9274, 0.1129, 0.778], ["O", 0.9354, 0.9708, 0.6621], ["N", 0.4784, 0.5137, 0.6151], ["B", 0.6716, 0.3763, 0.9316], ["O", 0.848, 0.7275, 0.7913], ["B", 0.7088, 0.2247, 0.9041], ["N", 0.8117, 0.1107, 0.6101], ["O", 0.1596, 0.8301, 0.9639], ["N", 0.5584, 0.7508, 0.7232], ["O", 0.0282, 0.3733, 0.7393], ["O", 0.3425, 0.3763, 0.8688], ["N", 0.0956, 0.4244, 0.9326], ["B", 0.499, 0.923, 0.7851], ["B", 0.3038, 0.4236, 0.8907], ["O", 0.8907, 0.6597, 0.6559], ["O", 0.4415, 0.9353, 0.6097], ["N", 0.8961, 0.2105, 0.9608], ["B", 0.4172, 0.8212, 0.6241], ["B", 0.4245, 0.3449, 0.8534], ["O", 0.2818, 0.6137, 0.9635], ["O", 0.7418, 0.7495, 0.6507], ["N", 0.4727, 0.4548, 0.9619], ["B", 0.8044, 0.9789, 0.6117], ["O", 0.5146, 0.3125, 0.8667], ["O", 0.4337, 0.126, 0.7883], ["N", 0.0055, 0.8521, 0.7536], ["O", 0.5517, 0.7619, 0.8415], ["B", 0.55, 0.1504, 0.7734], ["O", 0.5366, 0.592, 0.8096], ["O", 0.7398, 0.8782, 0.6897], ["B", 0.0703, 0.952, 0.7368], ["O", 0.2413, 0.8056, 0.8915], ["O", 0.6899, 0.8573, 0.6068], ["B", 0.1595, 0.5446, 0.6946], ["B", 0.1674, 0.2422, 0.7824], ["B", 0.807, 0.6838, 0.6387], ["O", 0.1337, 0.6781, 0.8106], ["B", 0.1963, 0.486, 0.9539], ["O", 0.0802, 0.5678, 0.8963], ["B", 0.9858, 0.3157, 0.7138], ["N", 0.0456, 0.404, 0.6904], ["N", 0.3741, 0.8864, 0.7999], ["B", 0.9429, 0.7411, 0.7724], ["O", 0.1955, 0.5932, 0.7208], ["O", 0.4583, 0.663, 0.6789], ["O", 0.7587, 0.353, 0.9154], ["N", 0.9171, 0.9058, 0.8723], ["O", 0.6948, 0.8236, 0.9627], ["B", 0.0369, 0.743, 0.9507], ["O", 0.0575, 0.1711, 0.7656], ["B", 0.4608, 0.3782, 0.6942], ["B", 0.8025, 0.862, 0.6677], ["N", 0.6344, 0.1774, 0.88], ["N", 0.4849, 0.4086, 0.664], ["O", 0.6462, 0.0023, 0.7121], ["B", 0.5041, 0.2396, 0.7314], ["O", 0.9223, 0.2466, 0.6516], ["O", 0.6863, 0.497, 0.8124], ["O", 0.7887, 0.6413, 0.6123], ["B", 0.3728, 0.7068, 0.669], ["B", 0.1767, 0.954, 0.8397], ["B", 0.5362, 0.2057, 0.8653], ["O", 0.9136, 0.1206, 0.8057], ["B", 0.1202, 0.4765, 0.9048], ["N", 0.9618, 0.9777, 0.9634], ["B", 0.5598, 0.4014, 0.9544], ["O", 0.4587, 0.0732, 0.8528], ["O", 0.3123, 0.2675, 0.6995], ["O", 0.9088, 0.6687, 0.9634], ["N", 0.1603, 0.5658, 0.7701], ["O", 0.8132, 0.042, 0.762], ["N", 0.6466, 0.3458, 0.9615], ["N", 0.5607, 0.8562, 0.769], ["O", 0.2318, 0.6341, 0.6739], ["O", 0.3105, 0.3161, 0.7788], ["N", 0.3757, 0.6844, 0.6104], ["O", 0.9157, 0.6338, 0.8286], ["B", 0.3022, 0.7477, 0.8159], ["B", 0.8347, 0.8656, 0.897], ["B", 0.0105, 0.0272, 0.6394], ["B", 0.2174, 0.2109, 0.619], ["O", 0.7871, 0.4772, 0.688], ["B", 0.052, 0.7068, 0.8297], ["B", 0.7933, 0.7801, 0.8623], ["O", 0.4238, 0.821, 0.6518], ["B", 0.9537, 0.4813, 0.624], ["O", 0.3236, 0.197, 0.6084], ["B", 0.3021, 0.6095, 0.7786], ["B", 0.8223, 0.8886, 0.9513], ["B", 0.986, 0.0421, 0.937], ["B", 0.4687, 0.4551, 0.931], ["B", 0.4286, 0.6022, 0.6158], ["O", 0.1669, 0.3554, 0.9671], ["O", 0.3629, 0.15, 0.7347], ["B", 0.8054, 0.1658, 0.9409], ["O", 0.7261, 0.125, 0.9198], ["O", 0.8814, 0.1805, 0.7122], ["N", 0.4298, 0.3554, 0.8241], ["B", 0.0859, 0.6232, 0.7833], ["N", 0.7438, 0.7154, 0.8366], ["O", 0.1894, 0.4378, 0.8868], ["O", 0.5475, 0.9212, 0.871], ["B", 0.687, 0.3476, 0.6976], ["B", 0.5069, 0.7381, 0.7507], ["N", 0.572, 0.4168, 0.9237], ["B", 0.6783, 0.9985, 0.7679], ["O", 0.8765, 0.3475, 0.6121], ["B", 0.054, 0.283, 0.9452], ["B", 0.7453, 0.1397, 0.7067], ["N", 0.1324, 0.8131, 0.8494], ["N", 0.9489, 0.4791, 0.6533]]}, "structure_after_r2scan": {"lattice_angstrom": [[9.567, 5.524, 0.0], [-9.567, 5.524, 0.0], [0.0, 0.0, 48.991]], "sites_fractional": [["Ga", 0.9998, 0.5044, 0.5735], ["Ga", 0.1777, 0.8309, 0.5744], ["Ga", 0.9941, 0.9981, 0.5726], ["Ga", 0.1643, 0.3283, 0.573], ["Ga", 0.3307, 0.6618, 0.5705], ["Ga", 0.327, 0.1672, 0.572], ["Ga", 0.5001, 0.5029, 0.574], ["Ga", 0.6649, 0.833, 0.5712], ["Ga", 0.4821, 0.9851, 0.572], ["Ga", 0.6627, 0.3305, 0.5664], ["Ga", 0.8331, 0.6662, 0.5775], ["Ga", 0.8342, 0.1689, 0.5714], ["N", 0.1671, 0.6654, 0.5587], ["N", 0.3293, 0.0044, 0.5583], ["N", 0.1587, 0.1607, 0.5585], ["N", 0.3312, 0.495, 0.5591], ["N", 0.497, 0.8301, 0.5583], ["N", 0.4979, 0.3353, 0.5601], ["N", 0.6668, 0.6664, 0.5597], ["N", 0.8334, 0.0003, 0.5578], ["N", 0.657, 0.1588, 0.5608], ["N", 0.829, 0.4992, 0.5603], ["N", 0.0036, 0.8317, 0.5635], ["N", 0.0011, 0.3368, 0.5592], ["Ga", 0.1669, 0.6669, 0.5194], ["Ga", 0.3321, 0.0004, 0.5193], ["Ga", 0.1648, 0.1657, 0.5194], ["Ga", 0.3328, 0.4989, 0.5197], ["Ga", 0.5, 0.8327, 0.519], ["Ga", 0.498, 0.3342, 0.5193], ["Ga", 0.6667, 0.6665, 0.5203], ["Ga", 0.8338, 0.9998, 0.519], ["Ga", 0.6653, 0.1638, 0.5193], ["Ga", 0.8348, 0.5024, 0.5197], ["Ga", 0.0008, 0.8331, 0.5213], ["Ga", 0.0015, 0.3344, 0.5199], ["N", 0.0, 0.5, 0.5066], ["N", 0.1667, 0.8333, 0.5066], ["N", 0.0, 0.0, 0.5066], ["N", 0.1667, 0.3333, 0.5066], ["N", 0.3333, 0.6667, 0.5066], ["N", 0.3333, 0.1667, 0.5066], ["N", 0.5, 0.5, 0.5066], ["N", 0.6667, 0.8333, 0.5066], ["N", 0.5, 0.0, 0.5066], ["N", 0.6667, 0.3333, 0.5066], ["N", 0.8333, 0.6667, 0.5066], ["N", 0.8333, 0.1667, 0.5066], ["Ga", 0.0, 0.5, 0.4667], ["Ga", 0.1667, 0.8333, 0.4667], ["Ga", 0.0, 0.0, 0.4667], ["Ga", 0.1667, 0.3333, 0.4667], ["Ga", 0.3333, 0.6667, 0.4667], ["Ga", 0.3333, 0.1667, 0.4667], ["Ga", 0.5, 0.5, 0.4667], ["Ga", 0.6667, 0.8333, 0.4667], ["Ga", 0.5, 0.0, 0.4667], ["Ga", 0.6667, 0.3333, 0.4667], ["Ga", 0.8333, 0.6667, 0.4667], ["Ga", 0.8333, 0.1667, 0.4667], ["N", 0.1667, 0.6667, 0.4536], ["N", 0.3333, 1.0, 0.4536], ["N", 0.1667, 0.1667, 0.4536], ["N", 0.3333, 0.5, 0.4536], ["N", 0.5, 0.8333, 0.4536], ["N", 0.5, 0.3333, 0.4536], ["N", 0.6667, 0.6667, 0.4536], ["N", 0.8333, 1.0, 0.4536], ["N", 0.6667, 0.1667, 0.4536], ["N", 0.8333, 0.5, 0.4536], ["N", 0.0, 0.8333, 0.4536], ["N", 1.0, 0.3333, 0.4536], ["Ga", 0.1667, 0.6667, 0.4137], ["Ga", 0.3333, 1.0, 0.4137], ["Ga", 0.1667, 0.1667, 0.4137], ["Ga", 0.3333, 0.5, 0.4137], ["Ga", 0.5, 0.8333, 0.4137], ["Ga", 0.5, 0.3333, 0.4137], ["Ga", 0.6667, 0.6667, 0.4137], ["Ga", 0.8333, 1.0, 0.4137], ["Ga", 0.6667, 0.1667, 0.4137], ["Ga", 0.8333, 0.5, 0.4137], ["Ga", 0.0, 0.8333, 0.4137], ["Ga", 1.0, 0.3333, 0.4137], ["N", 0.0, 0.5, 0.4006], ["N", 0.1667, 0.8333, 0.4006], ["N", 0.0, 0.0, 0.4006], ["N", 0.1667, 0.3333, 0.4006], ["N", 0.3333, 0.6667, 0.4006], ["N", 0.3333, 0.1667, 0.4006], ["N", 0.5, 0.5, 0.4006], ["N", 0.6667, 0.8333, 0.4006], ["N", 0.5, 0.0, 0.4006], ["N", 0.6667, 0.3333, 0.4006], ["N", 0.8333, 0.6667, 0.4006], ["N", 0.8333, 0.1667, 0.4006], ["Ga", 0.0, 0.5, 0.3607], ["Ga", 0.1667, 0.8333, 0.3607], ["Ga", 0.0, 0.0, 0.3607], ["Ga", 0.1667, 0.3333, 0.3607], ["Ga", 0.3333, 0.6667, 0.3607], ["Ga", 0.3333, 0.1667, 0.3607], ["Ga", 0.5, 0.5, 0.3607], ["Ga", 0.6667, 0.8333, 0.3607], ["Ga", 0.5, 0.0, 0.3607], ["Ga", 0.6667, 0.3333, 0.3607], ["Ga", 0.8333, 0.6667, 0.3607], ["Ga", 0.8333, 0.1667, 0.3607], ["N", 0.1667, 0.6667, 0.3476], ["N", 0.3333, 1.0, 0.3476], ["N", 0.1667, 0.1667, 0.3476], ["N", 0.3333, 0.5, 0.3476], ["N", 0.5, 0.8333, 0.3476], ["N", 0.5, 0.3333, 0.3476], ["N", 0.6667, 0.6667, 0.3476], ["N", 0.8333, 1.0, 0.3476], ["N", 0.6667, 0.1667, 0.3476], ["N", 0.8333, 0.5, 0.3476], ["N", 0.0, 0.8333, 0.3476], ["N", 1.0, 0.3333, 0.3476], ["H", 0.3333, 1.0, 0.3268], ["H", 0.1667, 0.1667, 0.3268], ["H", 0.3333, 0.5, 0.3268], ["H", 0.5, 0.8333, 0.3268], ["H", 0.6667, 0.6667, 0.3268], ["H", 0.6667, 0.1667, 0.3268], ["H", 0.8333, 0.5, 0.3268], ["H", 0.0, 0.8333, 0.3268], ["H", 1.0, 0.3333, 0.3268], ["Ga", 0.0017, 0.5026, 0.0055], ["Ga", 0.1639, 0.8351, 1.0], ["Ga", 0.999, 0.0003, 0.9989], ["Ga", 0.1729, 0.3385, 0.0034], ["Ga", 0.3298, 0.6621, 0.999], ["Ga", 0.3394, 0.1737, 0.0047], ["Ga", 0.4982, 0.5003, 0.9987], ["Ga", 0.6747, 0.8332, 0.9993], ["Ga", 0.5045, 0.001, 0.0044], ["Ga", 0.6707, 0.3359, 0.9983], ["Ga", 0.8467, 0.6713, 0.9977], ["Ga", 0.8444, 0.1714, 0.9979], ["N", 0.169, 0.6703, 0.0136], ["N", 0.3366, 0.0024, 0.0125], ["N", 0.1687, 0.1674, 0.0129], ["N", 0.3384, 0.5047, 0.0146], ["N", 0.5006, 0.8303, 0.0111], ["N", 0.5059, 0.3363, 0.0141], ["N", 0.6725, 0.6639, 0.0115], ["N", 0.834, 0.0043, 0.0135], ["N", 0.6734, 0.1688, 0.0116], ["N", 0.8339, 0.4996, 0.0134], ["N", 0.0024, 0.8384, 0.0142], ["N", 0.0028, 0.336, 0.0145], ["Ga", 0.168, 0.6679, 0.0535], ["Ga", 0.3324, 0.9993, 0.0537], ["Ga", 0.1651, 0.1654, 0.0535], ["Ga", 0.3352, 0.5013, 0.0535], ["Ga", 0.5004, 0.8311, 0.0527], ["Ga", 0.502, 0.3355, 0.0535], ["Ga", 0.668, 0.6658, 0.0518], ["Ga", 0.8333, 0.0007, 0.0527], ["Ga", 0.6697, 0.1689, 0.0527], ["Ga", 0.8321, 0.5006, 0.0532], ["Ga", 0.9991, 0.8336, 0.053], ["Ga", 0.9994, 0.3325, 0.054], ["N", 0.0, 0.5, 0.0661], ["N", 0.1667, 0.8333, 0.0661], ["N", 0.0, 0.0, 0.0661], ["N", 0.1667, 0.3333, 0.0661], ["N", 0.3333, 0.6667, 0.0661], ["N", 0.3333, 0.1667, 0.0661], ["N", 0.5, 0.5, 0.0661], ["N", 0.6667, 0.8333, 0.0661], ["N", 0.5, 0.0, 0.0661], ["N", 0.6667, 0.3333, 0.0661], ["N", 0.8333, 0.6667, 0.0661], ["N", 0.8333, 0.1667, 0.0661], ["Ga", 0.0, 0.5, 0.106], ["Ga", 0.1667, 0.8333, 0.106], ["Ga", 0.0, 0.0, 0.106], ["Ga", 0.1667, 0.3333, 0.106], ["Ga", 0.3333, 0.6667, 0.106], ["Ga", 0.3333, 0.1667, 0.106], ["Ga", 0.5, 0.5, 0.106], ["Ga", 0.6667, 0.8333, 0.106], ["Ga", 0.5, 0.0, 0.106], ["Ga", 0.6667, 0.3333, 0.106], ["Ga", 0.8333, 0.6667, 0.106], ["Ga", 0.8333, 0.1667, 0.106], ["N", 0.1667, 0.6667, 0.1191], ["N", 0.3333, 1.0, 0.1191], ["N", 0.1667, 0.1667, 0.1191], ["N", 0.3333, 0.5, 0.1191], ["N", 0.5, 0.8333, 0.1191], ["N", 0.5, 0.3333, 0.1191], ["N", 0.6667, 0.6667, 0.1191], ["N", 0.8333, 1.0, 0.1191], ["N", 0.6667, 0.1667, 0.1191], ["N", 0.8333, 0.5, 0.1191], ["N", 0.0, 0.8333, 0.1191], ["N", 1.0, 0.3333, 0.1191], ["Ga", 0.1667, 0.6667, 0.159], ["Ga", 0.3333, 1.0, 0.159], ["Ga", 0.1667, 0.1667, 0.159], ["Ga", 0.3333, 0.5, 0.159], ["Ga", 0.5, 0.8333, 0.159], ["Ga", 0.5, 0.3333, 0.159], ["Ga", 0.6667, 0.6667, 0.159], ["Ga", 0.8333, 1.0, 0.159], ["Ga", 0.6667, 0.1667, 0.159], ["Ga", 0.8333, 0.5, 0.159], ["Ga", 0.0, 0.8333, 0.159], ["Ga", 1.0, 0.3333, 0.159], ["N", 0.0, 0.5, 0.1721], ["N", 0.1667, 0.8333, 0.1721], ["N", 0.0, 0.0, 0.1721], ["N", 0.1667, 0.3333, 0.1721], ["N", 0.3333, 0.6667, 0.1721], ["N", 0.3333, 0.1667, 0.1721], ["N", 0.5, 0.5, 0.1721], ["N", 0.6667, 0.8333, 0.1721], ["N", 0.5, 0.0, 0.1721], ["N", 0.6667, 0.3333, 0.1721], ["N", 0.8333, 0.6667, 0.1721], ["N", 0.8333, 0.1667, 0.1721], ["Ga", 0.0, 0.5, 0.2121], ["Ga", 0.1667, 0.8333, 0.2121], ["Ga", 0.0, 0.0, 0.2121], ["Ga", 0.1667, 0.3333, 0.2121], ["Ga", 0.3333, 0.6667, 0.2121], ["Ga", 0.3333, 0.1667, 0.2121], ["Ga", 0.5, 0.5, 0.2121], ["Ga", 0.6667, 0.8333, 0.2121], ["Ga", 0.5, 0.0, 0.2121], ["Ga", 0.6667, 0.3333, 0.2121], ["Ga", 0.8333, 0.6667, 0.2121], ["Ga", 0.8333, 0.1667, 0.2121], ["N", 0.1667, 0.6667, 0.2251], ["N", 0.3333, 1.0, 0.2251], ["N", 0.1667, 0.1667, 0.2251], ["N", 0.3333, 0.5, 0.2251], ["N", 0.5, 0.8333, 0.2251], ["N", 0.5, 0.3333, 0.2251], ["N", 0.6667, 0.6667, 0.2251], ["N", 0.8333, 1.0, 0.2251], ["N", 0.6667, 0.1667, 0.2251], ["N", 0.8333, 0.5, 0.2251], ["N", 0.0, 0.8333, 0.2251], ["N", 1.0, 0.3333, 0.2251], ["H", 0.3333, 1.0, 0.2459], ["H", 0.1667, 0.1667, 0.2459], ["H", 0.3333, 0.5, 0.2459], ["H", 0.5, 0.8333, 0.2459], ["H", 0.6667, 0.6667, 0.2459], ["H", 0.6667, 0.1667, 0.2459], ["H", 0.8333, 0.5, 0.2459], ["H", 0.0, 0.8333, 0.2459], ["H", 1.0, 0.3333, 0.2459], ["B", 0.1336, 0.7219, 0.9035], ["B", 0.3492, 0.0416, 0.8001], ["O", 0.1652, 0.2883, 0.6091], ["O", 0.2425, 0.0409, 0.8145], ["N", 0.8559, 0.9438, 0.9227], ["O", 0.9789, 0.16, 0.8516], ["N", 0.6044, 0.1019, 0.776], ["B", 0.299, 0.3667, 0.8104], ["O", 0.1326, 0.1092, 0.6398], ["B", 0.9326, 0.3932, 0.6659], ["B", 0.6096, 0.9098, 0.7033], ["O", 0.334, 0.6907, 0.8025], ["B", 0.7948, 0.6776, 0.8158], ["O", 0.0481, 0.7272, 0.923], ["O", 0.9258, 0.9884, 0.6121], ["B", 0.5593, 0.0822, 0.8662], ["B", 0.608, 0.7369, 0.8257], ["N", 0.5197, 0.3487, 0.7049], ["O", 0.7048, 0.7672, 0.8865], ["B", 0.0924, 0.5312, 0.7445], ["B", 0.9078, 0.2726, 0.625], ["B", 0.4596, 0.4566, 0.6382], ["O", 0.3642, 0.4635, 0.9168], ["O", 0.6712, 0.2605, 0.6883], ["O", 0.063, 0.1876, 0.9298], ["B", 0.841, 0.5621, 0.6624], ["B", 0.5521, 0.5203, 0.8128], ["O", 0.1005, 0.0853, 0.7192], ["O", 0.004, 0.6242, 0.6047], ["O", 0.1369, 0.0783, 0.8509], ["N", 0.1479, 0.2973, 0.8142], ["B", 0.2408, 0.8327, 0.8616], ["B", 0.2394, 0.1947, 0.7174], ["B", 0.014, 0.2085, 0.8252], ["N", 0.3315, 0.808, 0.8448], ["B", 0.4753, 0.852, 0.8506], ["O", 0.3754, 0.6487, 0.7559], ["O", 0.9766, 0.6677, 0.7714], ["B", 0.4664, 0.6567, 0.7006], ["O", 0.46, 0.5372, 0.706], ["B", 0.0096, 0.0585, 0.8589], ["O", 0.5692, 0.2567, 0.7456], ["B", 0.9212, 0.1496, 0.7789], ["O", 0.9105, 0.9846, 0.6608], ["N", 0.4651, 0.5172, 0.6123], ["B", 0.6711, 0.3829, 0.9317], ["O", 0.8379, 0.757, 0.7905], ["B", 0.7279, 0.2595, 0.9018], ["N", 0.8354, 0.1504, 0.6097], ["O", 0.1631, 0.8364, 0.9636], ["N", 0.5302, 0.7815, 0.7185], ["O", 0.9742, 0.4036, 0.742], ["O", 0.3368, 0.3565, 0.8725], ["N", 0.0948, 0.4336, 0.9321], ["B", 0.4918, 0.9564, 0.7817], ["B", 0.297, 0.4166, 0.8915], ["O", 0.8776, 0.6919, 0.6525], ["O", 0.3403, 0.8824, 0.6015], ["N", 0.8928, 0.2172, 0.9603], ["B", 0.344, 0.7912, 0.6211], ["B", 0.4319, 0.373, 0.853], ["O", 0.2839, 0.6204, 0.9631], ["O", 0.7123, 0.7666, 0.6497], ["N", 0.459, 0.4398, 0.9627], ["B", 0.8025, 0.0089, 0.6115], ["O", 0.547, 0.3653, 0.8621], ["O", 0.4305, 0.1628, 0.7858], ["N", 0.986, 0.873, 0.7516], ["O", 0.558, 0.8181, 0.8365], ["B", 0.5394, 0.1815, 0.7694], ["O", 0.5349, 0.6343, 0.807], ["O", 0.7015, 0.9191, 0.6832], ["B", 0.0455, 0.9794, 0.7363], ["O", 0.2378, 0.8346, 0.8902], ["O", 0.6756, 0.9012, 0.6059], ["B", 0.1121, 0.5597, 0.6967], ["B", 0.1582, 0.2978, 0.7846], ["B", 0.7842, 0.7098, 0.6371], ["O", 0.1302, 0.7169, 0.8098], ["B", 0.1946, 0.4933, 0.9534], ["O", 0.1108, 0.593, 0.895], ["B", 0.9235, 0.3447, 0.7171], ["N", 0.9856, 0.4284, 0.6931], ["N", 0.3714, 0.9235, 0.7975], ["B", 0.9304, 0.7669, 0.7716], ["O", 0.1632, 0.6072, 0.7219], ["O", 0.4177, 0.6839, 0.6755], ["O", 0.7718, 0.3806, 0.9162], ["N", 0.9069, 0.9332, 0.8719], ["O", 0.6913, 0.8264, 0.9626], ["B", 0.0412, 0.7453, 0.9503], ["O", 0.0527, 0.2213, 0.7671], ["B", 0.4227, 0.4012, 0.6931], ["B", 0.7706, 0.8843, 0.6655], ["N", 0.6537, 0.2196, 0.8779], ["N", 0.4392, 0.4171, 0.6624], ["O", 0.5932, 0.0254, 0.7056], ["B", 0.4728, 0.2643, 0.7288], ["O", 0.9196, 0.278, 0.6525], ["O", 0.6781, 0.532, 0.8126], ["O", 0.7618, 0.6699, 0.6105], ["B", 0.3188, 0.7124, 0.6676], ["B", 0.1721, 0.9902, 0.8384], ["B", 0.5615, 0.2544, 0.8625], ["O", 0.9035, 0.1523, 0.8066], ["B", 0.1279, 0.4877, 0.9042], ["N", 0.96, 0.9786, 0.9625], ["B", 0.5473, 0.3886, 0.9545], ["O", 0.4778, 0.1217, 0.8505], ["O", 0.2755, 0.2985, 0.6996], ["O", 0.9146, 0.6653, 0.9639], ["N", 0.1432, 0.5866, 0.7711], ["O", 0.8103, 0.0706, 0.7626], ["N", 0.6401, 0.3397, 0.9613], ["N", 0.5527, 0.8887, 0.7652], ["O", 0.182, 0.6403, 0.6745], ["O", 0.301, 0.3804, 0.7813], ["N", 0.3399, 0.6659, 0.6102], ["O", 0.9116, 0.6711, 0.8281], ["B", 0.3022, 0.7873, 0.8139], ["B", 0.822, 0.8884, 0.896], ["B", 0.9943, 0.0289, 0.639], ["B", 0.2106, 0.2013, 0.6191], ["O", 0.732, 0.4972, 0.6796], ["B", 0.0483, 0.7435, 0.829], ["B", 0.7822, 0.8104, 0.8614], ["O", 0.3492, 0.8154, 0.6476], ["B", 0.9632, 0.5209, 0.6236], ["O", 0.3163, 0.1863, 0.6082], ["B", 0.2903, 0.6407, 0.7771], ["B", 0.8179, 0.8953, 0.9505], ["B", 0.9811, 0.0498, 0.9366], ["B", 0.4589, 0.4491, 0.9315], ["B", 0.404, 0.5942, 0.6163], ["O", 0.1635, 0.3625, 0.9668], ["O", 0.3326, 0.1842, 0.7345], ["B", 0.8123, 0.1826, 0.9385], ["O", 0.7507, 0.1575, 0.9155], ["O", 0.814, 0.2119, 0.7161], ["N", 0.4228, 0.404, 0.8252], ["B", 0.0751, 0.6521, 0.7839], ["N", 0.7372, 0.7514, 0.8354], ["O", 0.1855, 0.4341, 0.8867], ["O", 0.5477, 0.9583, 0.8701], ["B", 0.6414, 0.3684, 0.6914], ["B", 0.489, 0.77, 0.7471], ["N", 0.5614, 0.4099, 0.9242], ["B", 0.6742, 0.0299, 0.7655], ["O", 0.9606, 0.4025, 0.611], ["B", 0.0545, 0.2921, 0.9444], ["B", 0.6896, 0.1655, 0.7032], ["N", 0.1311, 0.8508, 0.8487], ["N", 0.913, 0.4955, 0.6507]]}, "definitions": "The barrier for holes is the channel's valence edge less the insulator's, and that for electrons is the insulator's conduction edge less the channel's. By our own rule, the glass's valence edge passes over one filled level for every 20 anions, which in oxides usually puts it 0.2 to 0.7 eV under the highest, and with nitrogen can put it further. Its conduction edge passes over up to as many empty levels that are spread over fewer than ten atoms.", "run_times": ["r²SCAN and HSE06 on the channel's crystal (4 atoms): 11 s on 16 vCPUs (Intel Xeon).", "melt, quench and vibrations of the glass with PET-MAD, 6 runs (136 atoms): 3,403 to 3,578 s each on 4 vCPUs (AMD EPYC).", "r²SCAN relaxation of the glass in the DFT code, 6 runs (136 atoms): 225 to 454 s each on 16 vCPUs (AMD EPYC).", "levels of the glass in the DFT code, once with HSE06 and twice with dielectric-dependent PBE0, 6 runs (136 atoms): 219 to 426 s each on 16 vCPUs (AMD EPYC, Intel Xeon).", "melt and quench of the insulator on the channel with PET-MAD, 10 runs (321 atoms): 818 to 4,338 s each on 16 vCPUs (AMD EPYC, Intel Xeon).", "r²SCAN relaxation of the stack in the DFT code, 10 runs (411 atoms): 404 to 1,639 s each on 16 vCPUs (AMD EPYC, Intel Xeon)."]}